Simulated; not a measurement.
{"formula": "AgPS", "space_group": "Pnma", "property": "surface energy and band edges", "of": {"face": "(1 0 0)", "termination": "S, with Ag at 0.12 Å beneath it as cut"}, "method": {"name": "r²SCAN on a slab, with HSE06 for the band edges that are marked so", "program": "dft", "known_error": "In our tests on ten faces, ionisation energies were on average 0.4 eV off in HSE06 and 0.8 in r²SCAN, and up to 1.1 and 1.7 too low (MgO), and seven faces' affinities 0.3 and 0.4 eV off on average, and up to 0.9 and 1.2; the surface energy is untested."}, "notes": ["The band edges are the crystal's own, and leave out the face's states in the gap.", "The cut breaks 9.6 Ag–S (2.57 Å) bonds per nm², for the two new faces together.", "The slab is bare and stoichiometric. A learned potential (PET-OMat) chose its cut and starting positions, from which r²SCAN relaxed it, with its middle held. A reconstruction may have been missed.", "The remaining notes are on the crystal's structure and ground state.", "r²SCAN puts Cu's and Ag's filled d levels too high, so such a compound's gap is typically 0.6 to 1.1 eV too narrow, and can close."], "caution": "Some of these results are doubtful; see the notes after them.", "structure": {"cell": {"a": 11.992, "b": 3.541, "c": 5.878}, "sites": [["Ag", "4c", 0.1468, 0.25, 0.0913], ["P", "4c", 0.0013, 0.25, 0.3739], ["S", "4c", 0.3428, 0.25, 0.2666]], "relaxed_in": "r²SCAN", "starting_structure": "a calculated one from the Alexandria database", "slab": {"atoms": 24, "thickness_A": 24.0, "surface_cell": {"a": 3.54, "b": 5.88, "gamma": 90.0}}}, "values": {"surface_energy_J_per_m2": 0.27, "ionisation_energy_eV": 4.63, "electron_affinity_eV": 4.27, "ionisation_energy_hse06_eV": 4.96, "electron_affinity_hse06_eV": 4.07, "gap_at_face_eV": 0.22, "empty_surface_states_below_conduction_bottom_eV": 0.14, "tensile_surface_stress_averaged_over_directions_N_per_m": 0.2, "outer_atoms_move_out_from_slab_middle_A": {"S": 0.09}}, "ground_state": {"method": "r²SCAN", "program": "dft", "energy_above_hull_meV_per_atom": 35, "magnetic_order": "none"}, "notes_on_the_results": {"notes": ["Those differ slightly, which adds to the error of any difference between the runs, and can by itself fail a check."]}, "run_times": {"this_property": ["The learned potential PET-OMat, first guess at the structure, which DFT may not use (12 atoms): 10 s on 4 vCPUs (AMD EPYC).", "The learned potential PET-OMat, screening and relaxations of candidate slabs, 3 runs (at most 128 atoms): from 58 s (1 face) to 5.2 min (12 faces) on 16 vCPUs, summing to 7.5 min.", "r²SCAN relaxation in a fixed cell (12 atoms, 28 k-points, cell with vacuum, 6 steps): 35 s on 4 vCPUs (AMD EPYC).", "r²SCAN relaxation in a fixed cell, 7 runs (cell with vacuum): from 22 s (24 atoms, 28 k-points, 5 steps) to 2.6 min (72 atoms, 24 k-points, 6 steps) on 16 vCPUs (AMD EPYC), summing to 7.6 min.", "r²SCAN single point, 4 runs: from 9 s (12 atoms, 15 k-points, cell with vacuum) to 52 s (24 atoms, 40 k-points, cell with vacuum) on 4 vCPUs (AMD EPYC), summing to 95 s.", "r²SCAN single point, 8 runs: from 12 s (36 atoms, 8 k-points, cell with vacuum) to 69 s (72 atoms, 40 k-points, cell with vacuum) on 16 vCPUs (AMD EPYC), summing to 4.6 min.", "r²SCAN single point with band energies (24 atoms, 40 k-points, bands at 37 k-points, cell with vacuum): 28 s on 16 vCPUs (AMD EPYC).", "r²SCAN single point with band energies, 2 runs (12 atoms, bands at 1 k-point): 9 s (64 k-points) and 11 s (120 k-points) on 4 vCPUs (AMD EPYC).", "HSE06 single point with band energies (12 atoms, 64 k-points, bands at 1 k-point): 17 s on 16 vCPUs (AMD EPYC).", "HSE06 single point (12 atoms, 64 k-points): 48 s on 16 vCPUs (Intel Xeon).", "HSE06 single point, 3 runs (cell with vacuum): from 21 s (12 atoms, 15 k-points) to 3.0 min (48 atoms, 6 k-points) on 16 vCPUs (AMD EPYC), summing to 5.1 min.", "Together these used 7.2 vCPU-hours.", "These runs were for 3 cuts of its faces together."]}}